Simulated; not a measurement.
{"formula": "NbO2F", "space_group": "P2_12_12_1", "property": "Bader charges", "method": {"name": "r²SCAN, with Bader's analysis of the density", "program": "our DFT code", "known_error": "In our tests on over 100 crystals, our DFT code's and VASP's mean charges of an element differed by 0.01 e in the median, and by about 0.3 e at most, in perchlorates, where our DFT code's match a calculation with all the electrons."}, "notes": ["A Bader charge is not an oxidation state: in a salt it's usually smaller, and in an alloy it also counts how the atoms share the space.", "Our own script averages the atoms' charges, and gives any maximum of the density on a bond between two like atoms of a non-metal or metalloid to those atoms.", "The remaining notes are on the crystal's structure and ground state.", "In a wide-gap oxide of Ti, V, Nb, Ta, Mo or W, the gap in r²SCAN is typically 0 to 15% below the measured edge of absorption, by our tests."], "caution": "The crystal's structure or ground state is in some doubt; see the notes after the results.", "structure": {"cell": {"a": 4.714, "b": 4.986, "c": 8.808}, "sites": [["Nb", "4a", 0.2104, 0.2657, 0.1528], ["O", "4a", 0.0021, 0.6192, 0.5022], ["O", "4a", -0.0058, 0.5667, 0.1851], ["F", "4a", 0.0021, 0.0509, 0.6903]], "relaxed_in": "r²SCAN", "starting_structure": "a calculated one from the Materials Project"}, "values": {"mean_charges_e": {"Nb": 2.94, "O": -1.09, "F": -0.76}, "mean_basin_volumes_Å3": {"Nb": 9.2, "O": 14.5, "F": 13.4}}, "ground_state": {"method": "r²SCAN", "program": "our DFT code", "energy_above_hull_meV_per_atom": 47, "magnetic_order": "none"}, "notes_on_the_results": {"notes": ["The remaining notes are on the crystal's structure and ground state.", "The crystal's relaxation moved far from the starting structure.", "The crystal lies 47 meV per atom above another structure of this formula, one from our own calculations in space group P3_121."]}, "run_times": {"this_property": ["Our DFT code, r²SCAN single point with Bader charges (16 atoms, 180 k-points): 36 s on 4 vCPUs (Intel Xeon)."]}}